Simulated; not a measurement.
{"property": "hyperfine couplings of a paramagnetic defect, as ESR and ENDOR would see them", "host": "4H-SiC", "formula": "SiC", "defect": "P on a site of Si next to an interstitial C", "symbol": "P_Si–C_i", "charge": 1, "spin_S": "1", "lies_on": "the hexagonal site of Si", "method": "Every coupling is calculated by DFT, and not measured, in the plane-wave PAW program VASP 6.6.1 (a patched build), with the tensors as in Szász, Hornos, Marsman and Gali (Phys. Rev. B 88, 075202). Each is under its method's name: the screened hybrid HSE06; DD-PBE0, an unscreened hybrid with a share of 1/ε∞ = 0.151 of exact exchange (with ε∞ from r²SCAN in our DFT code); the meta-GGA r²SCAN; or the GGA PBEsol. With less exact exchange a trapped carrier tends to spread further. The cell has 160 sites, on r²SCAN's lattice from our DFT code, with the Γ point alone, a cutoff of 400 eV and the PAW files C, P_GW and Si_GW. The starting structure and the spin came from an earlier search over sites, shapes and spins, in r²SCAN and HSE06 in our DFT code. HSE06 relaxed it at that spin, aiming at forces under 0.05 eV/Å. Each method was then made self-consistent at that one structure and spin, from HSE06's orbitals. To show the one k-point's error, which is probably smaller in the hybrids, PBEsol was also run on a 2×2×2 Monkhorst–Pack mesh. The contact term includes VASP's perturbative term for the core's polarisation at C, which VASP finds with a GGA's potential in every method. It leaves out the frozen core's polarisation at P and Si. The calculation is scalar-relativistic, with no spin–orbit coupling, and so has no g shift and no orbital term. It has no vibrations either. Nuclear spins, moments and abundances are from EasySpin's table, after Stone (IAEA INDC(NDS)-0658 and 0650).", "lab_check": "For nuclei other than transition-metal guests' own, the method passed its check against 73 measured couplings of 45 centres: HSE06's median error in a coupling's size was 7%, with 65 within 30%. DD-PBE0's was 7%, r²SCAN's 10% and PBEsol's 19%. HSE06's median error in 16 measured quadrupole couplings' sizes was 8%, and 58 of 71 centres had the point group of their source's model. Signs weren't checked, and many of the measured values were read from abstracts or from others' tables. Another 8 measured centres have no finished calculation.", "known_error": "In tests in HSE06 on a few centres, the largest coupling of the atom with the most spin changed by up to 7% in a cell twice as large (5 centres, in SiC, AlN, Si₃N₄ and HfO₂), by up to 3% with a higher cutoff and finer grids (9 centres), and by under 1% when relaxed further (10). In the first two of those tests, weaker couplings changed by up to 11% and 6%. All of those were at the Γ point. For five more centres in smaller cells of InGaZnO₄, In₂O₃ and ZnO, three of them at a mean-value point, the higher cutoff and finer grids changed none by over 4%. In narrower gaps the spin reaches further, and the errors are larger: for Se⁺ in Si, in PBEsol, 512 sites on a mesh changed the nearest Si's coupling by about 20%, and a weaker one by over a factor of two. Each PAW file was tested on a few small radicals or free ions, against all-electron X2C in PySCF in the same functional, with the coupling's operator by our own code. Each isotope below has VASP's error in a for the worst test with s-like spin, and for the worst with pure p or d spin, whose a comes from polarisation alone, where there was such a test. Those errors are percentages of the all-electron HSE06 value, and a positive one lies on the side away from zero. With p or d spin, much of r²SCAN's and PBEsol's difference from HSE06 in a is this error in the core's treatment, so b and the atoms' spins compare the functionals more fairly. The field gradients weren't tested in that way. Quadrupole couplings of B, Zn, Ga, Ge and In may be somewhat off. Searching 61 defects again, with three times the random moves, found a lower state at 7 of their 183 stable charges (4%).", "definitions": "Couplings are for H = S·A·I, with the state's whole spin S, and include the sign of the isotope's magnetic moment. The isotropic part a is the contact term. The axial part b is half of the dipolar principal value of largest size, so an axial tensor has a + 2b along its axis and a − b across it. At g = 2, 28.0 MHz splits a line by 1 mT. Vzz is the electric field gradient's principal value of largest size, and η is |Vxx − Vyy|/|Vzz|. In the methods other than HSE06, b and Vzz are from the principal values whose axes lie nearest to HSE06's. An atom's spin is the net spin, in electrons, of all the space that is nearer to it than to any other atom, so a vacancy's is shared among its neighbours. The parts by angular momentum are those within its PAW sphere, which misses much of a diffuse orbital and can take in some of a neighbour's. Places are in Å from the defect's middle. They and the axes are in the Cartesian frame of the primitive cell below. A small v is a vacancy.", "notes": ["Another state, with Sz = 0, was relaxed too, and in HSE06 lies 0.06 eV above this one. That one has opposed spins, and so is a mixture of spin states, whose own energies usually lie further apart."], "structure_in_HSE06": {"in_words": "One P lies on a 4-fold site of Si, with 4 C at 1.70 to 1.82 Å. One C lies 0.69 Å from a 4-fold site of C, with 1 C at 1.36 Å, 1 P at 1.70 Å and 1 Si at 1.82 Å. Those two atoms are 1.70 Å apart. Of the host's other atoms, these have drawn apart: C–Si from 1.88 to 2.56 Å.", "atoms_as_element_x_y_z_spin": ["P 0.00 0.10 -1.39 0.09", "C 0.00 0.48 0.27 0.61", "C 0.00 -0.58 1.12 0.70", "C 0.00 1.81 -1.92 0.02", "C 1.48 -0.87 -1.81 0.03", "C -1.48 -0.87 -1.81 0.03", "Si 0.01 1.97 1.32 0.03", "Si 1.67 -1.09 1.51 0.05", "Si -1.68 -1.10 1.50 0.05"]}, "spin_on_all_atoms_by_element": {"HSE06": {"C": 1.65, "P": 0.09, "Si": 0.26}, "DD-PBE0": {"C": 1.63, "P": 0.09, "Si": 0.28}, "r²SCAN": {"C": 1.66, "P": 0.09, "Si": 0.26}, "PBEsol": {"C": 1.58, "P": 0.09, "Si": 0.33}, "PBEsol on the mesh": {"C": 1.59, "P": 0.09, "Si": 0.32}}, "isotopes": {"³¹P": {"I": "1/2", "γ/2π_MHz/T": 17.251, "natural_abundance_percent": 100.0, "tests_on_radicals": {"with s-like spin": {"all_electron_a_in_HSE06_MHz": 1159, "VASP's_error_percent": {"HSE06": 2, "r²SCAN": -4, "PBEsol": 3}}, "with pure p spin": {"all_electron_a_in_HSE06_MHz": 131, "VASP's_error_percent": {"HSE06": 14, "r²SCAN": -21, "PBEsol": 31}}, "VASP's_error_in_b_in_HSE06_percent": -1}}, "¹³C": {"I": "1/2", "γ/2π_MHz/T": 10.708, "natural_abundance_percent": 1.07, "tests_on_radicals": {"with s-like spin": {"all_electron_a_in_HSE06_MHz": 288, "VASP's_error_percent": {"HSE06": 1, "r²SCAN": 9, "PBEsol": 5}}, "with pure p spin": {"all_electron_a_in_HSE06_MHz": 83.2, "VASP's_error_percent": {"HSE06": 5, "r²SCAN": 40, "PBEsol": 19}}, "VASP's_error_in_b_in_HSE06_percent": 3}}, "²⁹Si": {"I": "1/2", "γ/2π_MHz/T": -8.465, "natural_abundance_percent": 4.6832, "tests_on_radicals": {"with s-like spin": {"all_electron_a_in_HSE06_MHz": -416, "VASP's_error_percent": {"HSE06": 1, "r²SCAN": -5, "PBEsol": 2}}, "with pure p spin": {"all_electron_a_in_HSE06_MHz": -145, "VASP's_error_percent": {"HSE06": 3, "r²SCAN": -15, "PBEsol": 8}}, "VASP's_error_in_b_in_HSE06_percent": -1}}}, "about_the_shells": "No symmetry was imposed on the runs. The approximate point group has those of the crystal's operations that keep the nearby atoms within 0.07 Å (0.2 Å in a flexible network, if its bonds match), and the main spins and their couplings within 15%, in HSE06 or on a mesh if one was run. Spins and tensors are averaged over it, since the supercell and its k-point often have less symmetry than the defect. Where they split like nuclei by more than that, the group found is too low. A shell is the nuclei of one element that lie about as far from the defect's middle and whose principal values match within about 5% of the largest, by symmetry or by chance. Its values are their mean, and its place, neighbours and axis are those of one of them. Only the defect's own atoms, those with the most spin and the most strongly coupled are given, and none that lies nearly as close to the defect's image in the next cell. The values are for one frozen structure, whose spin can be gathered on fewer atoms than ESR finds. A real centre that hops or tunnels between like distortions shows their average, and one on another of the host's sites may differ.", "approximate_point_group": "Cs", "shells": [{"nucleus": "³¹P", "count": 1, "role": "the defect's own", "place_Å": "0.00 0.10 -1.39", "from_the_nearest_atom_with_the_most_spin_Å": 2.61, "neighbours": "4 C at 1.70 to 1.82 Å", "spin_on_each_atom": {"HSE06": 0.087, "DD-PBE0": 0.089, "r²SCAN": 0.086, "PBEsol": 0.093, "PBEsol on the mesh": 0.094}, "spin_in_its_sphere_in_HSE06": {"s": 0.014, "p": 0.023, "d": 0.037}, "isotropic_a_MHz": {"HSE06": 158, "DD-PBE0": 165, "r²SCAN": 170, "PBEsol": 182, "PBEsol on the mesh": 176}, "axial_b_MHz": {"HSE06": 10.1, "DD-PBE0": 9.94, "r²SCAN": 9.69, "PBEsol": 9.3, "PBEsol on the mesh": 9.73}, "principal_values_in_HSE06_MHz": [178, 150, 145], "axis_of_b_in_HSE06": "0.00 0.17 0.99"}, {"nucleus": "¹³C", "count": 1, "role": "the defect's own and the one with the most spin in HSE06", "place_Å": "0.00 -0.58 1.12", "neighbours": "1 C at 1.36 Å and 2 Si at 1.79 Å", "spin_on_each_atom": {"HSE06": 0.701, "DD-PBE0": 0.684, "r²SCAN": 0.698, "PBEsol": 0.635, "PBEsol on the mesh": 0.633}, "spin_in_its_sphere_in_HSE06": {"s": 0.018, "p": 0.376}, "isotropic_a_MHz": {"HSE06": 20.0, "DD-PBE0": 17.2, "r²SCAN": 48.0}, "core's_part_of_a_in_HSE06_MHz": -40.3, "axial_b_MHz": {"HSE06": 27.6, "DD-PBE0": 26.9, "r²SCAN": 28.9, "PBEsol": 23.8, "PBEsol on the mesh": 23.7}, "principal_values_in_HSE06_MHz": [75.3, -15.1, -0.15], "axis_of_b_in_HSE06": "0.00 0.66 0.75"}, {"nucleus": "¹³C", "count": 1, "role": "the defect's own", "place_Å": "0.00 0.48 0.27", "from_the_nearest_atom_with_the_most_spin_Å": 1.36, "neighbours": "1 C at 1.36 Å, 1 P at 1.70 Å and 1 Si at 1.82 Å", "spin_on_each_atom": {"HSE06": 0.609, "DD-PBE0": 0.591, "r²SCAN": 0.606, "PBEsol": 0.541, "PBEsol on the mesh": 0.541}, "spin_in_its_sphere_in_HSE06": {"s": 0.016, "p": 0.301}, "isotropic_a_MHz": {"HSE06": 20.7, "DD-PBE0": 18.1, "r²SCAN": 44.1, "PBEsol": 14.1, "PBEsol on the mesh": 16.4}, "core's_part_of_a_in_HSE06_MHz": -32.4, "axial_b_MHz": {"HSE06": 24.4, "DD-PBE0": 23.5, "r²SCAN": 25.8, "PBEsol": 20.4, "PBEsol on the mesh": 20.2}, "principal_values_in_HSE06_MHz": [69.5, -7.49, 0.01], "axis_of_b_in_HSE06": "1.00 0.00 0.00"}, {"nucleus": "²⁹Si", "count": 2, "place_Å": "-1.68 -1.10 1.50", "from_the_nearest_atom_with_the_most_spin_Å": 1.79, "neighbours": "4 C at 1.79 to 1.88 Å", "spin_on_each_atom": {"HSE06": 0.048, "DD-PBE0": 0.05, "r²SCAN": 0.044, "PBEsol": 0.053, "PBEsol on the mesh": 0.053}, "spin_in_its_sphere_in_HSE06": {"s": 0.007, "p": 0.017, "d": 0.017}, "isotropic_a_MHz": {"HSE06": -31.5, "DD-PBE0": -32.1, "r²SCAN": -33.0, "PBEsol": -33.6, "PBEsol on the mesh": -32.8}, "axial_b_MHz": {"HSE06": -4.36, "DD-PBE0": -4.41, "r²SCAN": -4.08, "PBEsol": -4.39, "PBEsol on the mesh": -4.41}, "principal_values_in_HSE06_MHz": [-40.2, -27.4, -26.9], "axis_of_b_in_HSE06": "0.83 0.45 -0.34"}, {"nucleus": "²⁹Si", "count": 1, "place_Å": "0.01 1.97 1.32", "from_the_nearest_atom_with_the_most_spin_Å": 2.56, "neighbours": "4 C at 1.82 to 1.90 Å", "spin_on_each_atom": {"HSE06": 0.034, "DD-PBE0": 0.036, "r²SCAN": 0.031, "PBEsol": 0.042, "PBEsol on the mesh": 0.04}, "spin_in_its_sphere_in_HSE06": {"s": 0.006, "p": 0.006, "d": 0.015}, "isotropic_a_MHz": {"HSE06": -26.1, "DD-PBE0": -27.5, "r²SCAN": -27.4, "PBEsol": -31.0, "PBEsol on the mesh": -26.1}, "axial_b_MHz": {"HSE06": -2.72, "DD-PBE0": -2.81, "r²SCAN": -2.59, "PBEsol": -2.97, "PBEsol on the mesh": -2.95}, "principal_values_in_HSE06_MHz": [-31.6, -23.5, -23.3], "axis_of_b_in_HSE06": "0.00 0.83 0.55"}, {"nucleus": "¹³C", "count": 2, "place_Å": "1.58 -2.77 0.75", "from_the_nearest_atom_with_the_most_spin_Å": 2.73, "neighbours": "4 Si at 1.85 to 1.89 Å", "spin_on_each_atom": {"HSE06": 0.038, "DD-PBE0": 0.039, "r²SCAN": 0.038, "PBEsol": 0.042, "PBEsol on the mesh": 0.046}, "spin_in_its_sphere_in_HSE06": {"s": 0.005, "p": 0.018}, "isotropic_a_MHz": {"HSE06": 15.5, "DD-PBE0": 15.3, "r²SCAN": 16.5, "PBEsol": 15.1, "PBEsol on the mesh": 15.0}, "core's_part_of_a_in_HSE06_MHz": -1.46, "axial_b_MHz": {"HSE06": 1.97, "DD-PBE0": 2.01, "r²SCAN": 2.03, "PBEsol": 2.09, "PBEsol on the mesh": 2.35}, "principal_values_in_HSE06_MHz": [19.5, 13.6, 13.5], "axis_of_b_in_HSE06": "-0.42 0.91 0.04"}, {"nucleus": "¹³C", "count": 2, "place_Å": "-1.48 -0.87 -1.81", "from_the_nearest_atom_with_the_most_spin_Å": 3.3, "neighbours": "1 P at 1.82 Å and 3 Si at 1.92 to 1.94 Å", "spin_on_each_atom": {"HSE06": 0.032, "DD-PBE0": 0.032, "r²SCAN": 0.033, "PBEsol": 0.034, "PBEsol on the mesh": 0.033}, "spin_in_its_sphere_in_HSE06": {"s": 0.004, "p": 0.015}, "isotropic_a_MHz": {"HSE06": 15.5, "DD-PBE0": 15.9, "r²SCAN": 16.9, "PBEsol": 17.2, "PBEsol on the mesh": 17.1}, "core's_part_of_a_in_HSE06_MHz": -1.17, "axial_b_MHz": {"HSE06": 1.76, "DD-PBE0": 1.76, "r²SCAN": 1.81, "PBEsol": 1.72, "PBEsol on the mesh": 1.69}, "principal_values_in_HSE06_MHz": [19.0, 13.7, 13.7], "axis_of_b_in_HSE06": "0.53 0.53 0.66"}, {"nucleus": "¹³C", "count": 2, "place_Å": "-1.57 2.71 0.72", "from_the_nearest_atom_with_the_most_spin_Å": 3.67, "neighbours": "4 Si at 1.84 to 1.90 Å", "spin_on_each_atom": {"HSE06": 0.033, "DD-PBE0": 0.033, "r²SCAN": 0.033, "PBEsol": 0.036, "PBEsol on the mesh": 0.04}, "spin_in_its_sphere_in_HSE06": {"s": 0.004, "p": 0.015}, "isotropic_a_MHz": {"DD-PBE0": 13.6, "r²SCAN": 14.6, "PBEsol": 13.6, "PBEsol on the mesh": 13.9}, "core's_part_of_a_in_HSE06_MHz": -1.2, "axial_b_MHz": {"HSE06": 1.68, "DD-PBE0": 1.7, "r²SCAN": 1.73, "PBEsol": 1.76, "PBEsol on the mesh": 2.0}, "principal_values_in_HSE06_MHz": [17.1, 12.1, 12.1], "axis_of_b_in_HSE06": "-0.63 0.76 0.18"}], "zero_field_splitting": {"about": "It's for H = D(Sz² − S(S+1)/3) + E(Sx² − Sy²), and has only the electrons' magnetic dipole interaction, in one spin-polarised determinant. That leaves out spin–orbit coupling, which matters beside heavier atoms, or where two spins share one atom or a diatomic. It isn't corrected for spin contamination, which can change it by tens of per cent. A D or an E under about 150 MHz can be wholly the supercell's, and where E is near D/3, D's sign means little. Unless symmetry makes it zero, a small E beside a large D is rough, and is given only as a bound. It missed its check against 8 measured centres in diamond, SiC and h-BN: HSE06's median error in D's size was 42%, with 6 too large, and PBEsol's was 23%.", "D_MHz": {"HSE06": 1819, "DD-PBE0": 1854, "r²SCAN": 1974, "PBEsol": 1916}, "size_of_E_MHz": {"HSE06": 114, "DD-PBE0": 111, "r²SCAN": 180, "PBEsol": 114}, "axis_in_HSE06": "0.00 -0.66 0.75"}, "agreement_between_methods": {"about": "Each is against HSE06. The overlap is 1 − Σ|s − s′|/Σ(|s| + |s′|) over all atoms, and is 1 where their spins are the same. The counts and the mean are over the shells above that have a principal value of 5 MHz or more in HSE06, and the mean is of the changes' sizes, in the principal value whose axis lies nearest to that of HSE06's largest.", "DD-PBE0": {"overlap_of_the_atoms'_spins": 0.98, "shells_with_the_same_sign_of_a": "8 of 8", "same_strongest_shell": true, "mean_change_in_the_largest_principal_value_percent": 3}, "r²SCAN": {"overlap_of_the_atoms'_spins": 0.99, "shells_with_the_same_sign_of_a": "8 of 8", "same_strongest_shell": true, "mean_change_in_the_largest_principal_value_percent": 14}, "PBEsol": {"overlap_of_the_atoms'_spins": 0.93, "shells_with_the_same_sign_of_a": "8 of 8", "same_strongest_shell": true, "mean_change_in_the_largest_principal_value_percent": 11}}, "host_crystal": {"space_group": "P6_3mc", "primitive_cell_Å": ["3.0779 0.0000 0.0000", "-1.5390 2.6655 0.0000", "0.0000 0.0000 10.0772"], "supercell_matrix": [[0, 4, 0], [2, -1, -1], [-5, -2, 0]], "nearest_image_Å": 12.3}, "run_times": ["a rough start in PBEsol or PBEsol+U, an HSE06 relaxation, and the couplings in HSE06 and then in the three other methods, and in PBEsol on a mesh, in VASP (161 atoms): 3,210 s on 16 vCPUs (AMD EPYC).", "a rough start in PBEsol or PBEsol+U and an HSE06 relaxation of the other state, in VASP (161 atoms): 2,379 s on 16 vCPUs (AMD EPYC)."]}